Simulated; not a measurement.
{"formula": "Tm4Rh7Ge6", "space_group": "Im-3m", "property": "relaxed structure and formation energy", "method": {"name": "r²SCAN", "program": "our DFT code", "known_error": "On compounds of trivalent lanthanides with 4f in the core in our tests, it missed measured volumes by 1.5% and five formation enthalpies by 0.1 eV per atom on average. Its competing phases and elements may have used any of our builds. Put on one zero, their energies agreed within 0.13 meV per atom in nine of ten, but about one magnetic run in fifty ended in another state."}, "notes": ["A learned potential took the relaxation's first steps, and DFT finished it. No distortion of lower symmetry was looked for, except any that an order of spins or orbitals brings, so the crystal may be unstable against one.", "The hull is built from a list of measured and predicted phases of these elements, in the same method. Most of those were relaxed by a learned potential and then loosely by DFT, which in a few left the potential's cell as it was.", "The states at the Fermi level are averaged over about 0.1 eV.", "A label such as Rh1 counts that element's sites, in the structure's order.", "The formation energy is relative to hcp Tm (taken without spin, though weak 5d moments would lower that metal by about 25 meV per atom in r²SCAN with 4f frozen), fcc Rh and diamond Ge.", "Our list of phases has no other structure of this formula, so none was compared.", "Tm is calculated as trivalent, with its 4f electrons held in the core, so their moment and levels are left out. Its PAW file is pslibrary's, regenerated with an added f projector that was set by agreement with VASP.", "Holding 4f in the core leaves false steps in formation energy from one lanthanide to the next. The energy above the hull mostly cancels these steps. A frozen 4f shell overstates the lanthanides' contraction."], "values": {"formation_energy_eV_per_atom": -1.041, "energy_above_hull_meV_per_atom": 0, "band_gap_eV": 0.0, "states_at_fermi_level_per_eV_per_atom": 0.47, "unenhanced_sommerfeld_coefficient_mJ_per_K2_per_mol_of_atoms": 1.1, "density_g_per_cm3": 10.73, "volume_Å3_per_atom": 16.68, "magnetic_order_without_4f_moments": "none", "dimensions_of_bonding": 3, "is_polar": false, "nearest_neighbours_Å": {"Rh–Ge": 2.55, "Tm–Rh": 2.93}, "neighbours": {"Tm": "6 Rh at 2.93 Å and 6 Ge at 2.98 Å [distorted cuboctahedron]", "Rh1": "6 Ge at 2.65 Å [octahedron]", "Rh2": "4 Ge at 2.55 Å, 4 Rh at 2.93 Å and 4 Tm at 2.93 Å", "Ge": "5 Rh (4 at 2.55 and 1 at 2.65 Å), 1 Ge at 2.98 Å and 4 Tm at 2.98 Å"}, "lowest_mixture_of_other_formulas": [{"formula": "TmRh2Ge2", "space_group": "I4/mmm", "share_of_atoms": 0.49, "formation_energy_eV_per_atom": -0.93, "structure_is_from": "the Materials Project"}, {"formula": "Tm3Rh7Ge4", "space_group": "C2/m", "share_of_atoms": 0.275, "formation_energy_eV_per_atom": -0.948, "structure_is_from": "Alexandria"}, {"formula": "TmRhGe", "space_group": "Pnma", "share_of_atoms": 0.235, "formation_energy_eV_per_atom": -1.085, "structure_is_from": "the Materials Project"}], "energy_above_that_mixture_meV_per_atom": -69}, "structure": {"cell": {"a": 8.277}, "sites": [["Tm", "8c", 0.25, 0.25, 0.25], ["Rh", "2a", 0, 0, 0], ["Rh", "12d", 0.25, 0, 0.5], ["Ge", "12e", 0.32, 0, 0]], "relaxed_in": "r²SCAN", "before_relaxation": {"source": "a calculated one from the Open Quantum Materials Database", "space_group": "Im-3m", "cell": {"a": 8.338}, "sites": [["Tm", "8c", 0.25, 0.25, 0.25], ["Rh", "2a", 0, 0, 0], ["Rh", "12d", 0.25, 0, 0.5], ["Ge", "12e", 0.318, 0, 0]]}}, "notes_on_the_results": {"notes": ["The relaxed crystal is itself among the listed phases, one built by analogy with a form of Tm₄Ir₇Ge₆.", "No lower state came from starting with parallel spins."]}, "run_times": {"relaxation_and_ground_state": ["The learned potential PET-OMat, first guess at the structure, which DFT may not use (17 atoms): 10 s on 4 vCPUs (AMD EPYC).", "Our DFT code, r²SCAN single point, 5 runs (17 atoms): from 10 s (5×5×5 k-mesh, light settings) to 22 s (7×7×7 k-mesh) on 4 vCPUs (AMD EPYC), summing to 78 s.", "Our DFT code, r²SCAN relaxation (17 atoms, 6×6×6 k-mesh, 5 steps): 11 s on 16 vCPUs (AMD EPYC).", "Our DFT code, r²SCAN single point with band energies (17 atoms, 6×6×6 k-mesh, bands at 47 k-points): 11 s on 16 vCPUs (AMD EPYC).", "Together these used 12 vCPU-minutes."]}}